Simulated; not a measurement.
{"formula": "Ru2AlP", "space_group": "P4/mmm", "property": "Bader charges", "method": {"name": "r²SCAN, with Bader's analysis of the density", "program": "our DFT code", "known_error": "In our tests on over 100 crystals, our DFT code's and VASP's mean charges of an element differed by 0.01 e in the median, and by about 0.3 e at most, in perchlorates, where our DFT code's match a calculation with all the electrons."}, "notes": ["A Bader charge is not an oxidation state: in a salt it's usually smaller, and in an alloy it also counts how the atoms share the space.", "Our own script averages the atoms' charges, and gives any maximum of the density on a bond between two like atoms of a non-metal or metalloid to those atoms.", "Electrons between the atoms, as in an electride, count as an atom's unless the density has a maximum there."], "caution": "The crystal's structure or ground state is in some doubt; see the notes after the results.", "values": {"mean_charges_e": {"Ru": -0.97, "Al": 2.05, "P": -0.11}, "mean_basin_volumes_Å3": {"Ru": 17.0, "Al": 5.0, "P": 11.8}}, "structure": {"cell": {"a": 2.924, "c": 5.952}, "sites": [["Ru", "2g", 0, 0, 0.2654], ["Al", "1c", 0.5, 0.5, 0], ["P", "1d", 0.5, 0.5, 0.5]], "relaxed_in": "r²SCAN", "starting_structure": "a calculated one from the Alexandria database"}, "ground_state": {"method": "r²SCAN", "program": "our DFT code", "energy_above_hull_meV_per_atom": 87, "magnetic_order": "none"}, "notes_on_the_results": {"notes": ["The remaining notes are on the crystal's structure and ground state.", "Another structure of this formula, one built by analogy with a form of MgRu₂P, in space group Cmcm, lies 71 meV per atom below the crystal."]}, "run_times": {"this_property": ["Our DFT code, r²SCAN single point with Bader charges (4 atoms, 4,046 k-points): 18 s on 4 vCPUs (Intel Xeon)."]}}